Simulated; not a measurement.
{"formula": "CrRh6Ga", "space_group": "P4/mmm", "property": "orbital make-up of the electronic states", "method": {"name": "r²SCAN, with Löwdin's projections of the states", "program": "our DFT code", "known_error": "In our tests on 61 crystals, our DFT code and VASP agreed within 0.05 eV on a centre and 1 point on a share nine times in ten, but another choice of orbitals often changes a share by 10 to 60% of itself, and typically moves a centre by 0.1 eV, or by 0.3 for an early metal's d and 0.7 for a metal's p."}, "notes": ["Our DFT code projects the states on free atoms' orbitals, made orthogonal by Löwdin's method, and our own script averages over energy, so counts and shares are approximate.", "A shell's centre is the mean energy of the middle 80% of its filled states, over all its element's atoms, and its marks are the means around their 10% and 90% points. Its count includes its share of the bonds, so a formally empty shell has one too.", "Energies are from the Fermi level, and states are counted down to −12 eV, or −17 for Cr 3d, Ga 4s and Ga 4p. A shell may have gaps between its marks, so its centre is a mean and needn't be a level. Weight in a distant band can pull a mark far out, and the centre too.", "Densities of states are of both spins, and are converged to about 5%, except beside narrow peaks and in dips. Those at the Fermi level are averaged over about 0.1 eV, so beside a steep edge they take in its tail.", "The rest of the states lies in shells that aren't named, such as most elements' outer s, or in no orbital, as between the atoms. Most metals' empty p shells aren't projected on, so their neighbours' counts and shares take in part of that weight.", "The remaining notes are on the crystal's structure and ground state.", "r²SCAN puts the magnetic metals Cr, Fe and Co too low in energy beside many of their compounds, so one that has been made can seem unstable, most of all where that element is among its competing phases.", "r²SCAN can give a metal moments that are too large, or that the real one lacks, and can choose the wrong order."], "values": {"filled_shells": {"Cr 3d": {"electrons_per_atom": 4.9, "centre_eV": -2.31, "lower_mark_eV": -4.9, "upper_mark_eV": -0.5}, "Rh 4d": {"electrons_per_atom": 8.2, "centre_eV": -2.88, "lower_mark_eV": -5.1, "upper_mark_eV": -0.7}, "Ga 4s": {"electrons_per_atom": 1.2, "centre_eV": -7.12, "lower_mark_eV": -8.9, "upper_mark_eV": -1.1}, "Ga 4p": {"electrons_per_atom": 2.1, "centre_eV": -3.98, "lower_mark_eV": -6.1, "upper_mark_eV": -1.3}}, "states_at_the_fermi_level_per_eV_per_atom": 0.83, "mean_states_per_eV_per_atom_in_ranges_from_the_fermi_level": {"−1.5 to 0 eV": 1.31, "−0.3 to 0 eV": 1.02, "0 to 0.3 eV": 0.74, "0 to 1.5 eV": 0.79}, "shares_at_the_fermi_level_percent": {"Rh 4d": 76, "Cr 3d": 13, "Ga 4s": 2, "Ga 4p": 2, "the rest": 8}, "states_at_the_fermi_level_per_eV_per_atom_of_its_element": {"Cr 3d": 0.83, "Rh 4d": 0.85, "Ga 4s": 0.11, "Ga 4p": 0.11}}, "structure": {"cell": {"a": 3.789, "c": 7.581}, "sites": [["Cr", "1a", 0, 0, 0], ["Rh", "1c", 0.5, 0.5, 0], ["Rh", "1d", 0.5, 0.5, 0.5], ["Rh", "4i", 0, 0.5, 0.2444], ["Ga", "1b", 0, 0, 0.5]], "relaxed_in": "r²SCAN", "starting_structure": "a calculated one from the Alexandria database"}, "ground_state": {"method": "r²SCAN", "program": "our DFT code", "energy_above_hull_meV_per_atom": 24, "magnetic_order": "antiferromagnetic"}, "notes_on_the_results": {"notes": ["Within 1.5 eV of the Fermi level the density of states, per eV and atom and averaged over about 0.1 eV, is highest (1.76) at −1.00 eV. Within 1.5 eV of the Fermi level it is lowest (0.24) at the upper end of that range."]}, "run_times": {"this_property": ["Our DFT code, r²SCAN single point with density of states (16 atoms, 243 k-points, 1,445-point k-mesh for the density of states, spin-polarised): 57 s on 16 vCPUs (AMD EPYC)."]}}